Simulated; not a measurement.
{"formula": "Na3AgBr4", "space_group": "Pm-3m", "property": "relaxed structure and formation energy", "method": {"name": "r²SCAN+rVV10", "program": "dft"}, "notes": ["A learned potential took the relaxation's first steps, and DFT finished it. No distortion of lower symmetry was looked for, except any that an order of spins or orbitals brings, so the crystal may be unstable against one.", "The hull is built from a list of measured and predicted phases of these elements, in the same method. Most of those were relaxed by a learned potential and then loosely by DFT, which in a few left the potential's cell as it was.", "In our tests the cohesive energies of 22 transition metals missed by 0.4 eV per atom on average, and a compound carries its elements' errors in proportion.", "A label such as Br1 counts that element's sites, in the structure's order.", "The formation energy is relative to bcc Na, fcc Ag and solid Br₂.", "Our list of phases has no other structure of this formula, so none was compared.", "r²SCAN+rVV10 puts Cu's and Ag's filled d levels too high, so such a compound's gap is typically 1 to 2 eV too narrow, and can close."], "values": {"formation_energy_eV_per_atom": -1.453, "energy_above_hull_meV_per_atom": 6, "cohesive_energy_eV_per_atom": 3.02, "band_gap_eV": 1.88, "gap_is_direct": false, "least_direct_gap_eV": 3.42, "density_g_per_cm3": 4.13, "volume_Å3_per_atom": 24.92, "magnetic_order": "none", "dimensions_of_bonding": 3, "is_polar": false, "nearest_neighbours_Å": {"Ag–Br": 2.92, "Na–Br": 2.92}, "neighbours": {"Na": "6 Br at 2.92 Å [NaBr₆ octahedron]", "Ag": "6 Br at 2.92 Å [AgBr₆ octahedron]", "Br1": "6 Na at 2.92 Å", "Br2": "4 Na at 2.92 Å and 2 Ag at 2.92 Å"}, "lowest_mixture_of_other_formulas": [{"formula": "NaBr", "space_group": "Fm-3m", "share_of_atoms": 0.75, "formation_energy_eV_per_atom": -1.8, "structure_is_from": "the Materials Project"}, {"formula": "AgBr", "space_group": "Fm-3m", "share_of_atoms": 0.25, "formation_energy_eV_per_atom": -0.436, "structure_is_from": "the Materials Project"}], "energy_above_that_mixture_meV_per_atom": 6}, "structure": {"cell": {"a": 5.842}, "sites": [["Na", "3c", 0, 0.5, 0.5], ["Ag", "1a", 0, 0, 0], ["Br", "1b", 0.5, 0.5, 0.5], ["Br", "3d", 0.5, 0, 0]], "relaxed_in": "r²SCAN+rVV10", "before_relaxation": {"source": "a calculated one from the Alexandria database", "space_group": "Pm-3m", "cell": {"a": 5.965}, "sites": [["Na", "3c", 0, 0.5, 0.5], ["Ag", "1a", 0, 0, 0], ["Br", "1b", 0.5, 0.5, 0.5], ["Br", "3d", 0.5, 0, 0]]}}, "notes_on_the_results": {"notes": ["Through its 6 Br, Na shares edges with 8 Na and 4 Ag, and corners with 6 Na (Na–Br–Na 180°). Through its 6 Br, Ag shares edges with 12 Na, and corners with 6 Ag (Ag–Br–Ag 180°).", "The relaxed crystal is itself among the listed phases, one from Alexandria.", "No moments survive from a start with parallel spins.", "The band gap is indirect, from R to Γ. The least direct gap lies at Γ."], "on_the_method": {"known_error": "On compounds with a large volume per atom in our tests, it missed measured formation enthalpies by 0.06 eV per atom and volumes by 1.7% on average. Its competing phases and elements may have used any of our builds. Put on one zero, their energies agreed within 0.13 meV per atom in nine of ten, but about one magnetic run in fifty ended in another state."}}, "run_times": {"relaxation_and_ground_state": ["The learned potential PET-MAD, first guess at the structure, which DFT may not use (8 atoms): 13 s on 4 vCPUs (AMD EPYC).", "r²SCAN+rVV10 single point, 2 runs (8 atoms): 8 s (54 k-points, spin-polarised) and 13 s (256 k-points) on 4 vCPUs (Intel Xeon).", "r²SCAN+rVV10 relaxation (8 atoms, 54 k-points, 5 steps): 11 s on 4 vCPUs (Intel Xeon).", "r²SCAN+rVV10 single point with band energies, 2 runs (8 atoms, 54 k-points): 8 s (bands at 19 k-points) and 8 s (bands at 4 k-points) on 4 vCPUs (Intel Xeon).", "Together these used 4.1 vCPU-minutes."]}}